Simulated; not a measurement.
{"formula": "K2Ni(CO3)2·4H2O", "space_group": "P2_1/c", "property": "dielectric response", "method": {"name": "r²SCAN+U+rVV10 (U = 2.4 eV on Ni) finite displacements for the vibrations and the Born charges, by forces and Berry phases, and HSE06 perturbation theory for the electronic permittivity, at 0 K, in its magnetic order", "program": "dft", "known_error": "In our tests of this method on magnetic insulators in which HSE06 gave a value, most of them with a U, the electronic permittivity was typically 5% from the measured one (12 crystals, whose mean errors reached 10%), and the static one typically 7% (15, many measured at room temperature, whose mean errors reached 21%), but no tested crystal was molecular or hydrogen-bonded."}, "notes": ["Perturbation theory here doesn't take r²SCAN with spin, so the electronic permittivity is HSE06's, on the same structure.", "Any group that turns in the real crystal, and would add to the static permittivity, is held here in one orientation.", "The indices and the reflectance, at normal incidence, hold well below the gap and above the vibrations, and the polarisability is by Clausius and Mossotti's relation. A single permittivity is a mean over directions, and the single index and the reflectance follow from the mean electronic permittivity. The principal indices are listed lowest first, and the birefringence is their spread.", "Tensors have x along a and y in the plane of a and b, and a Born tensor is that of the atom at its site's listed position, with a row for each direction of the field. An element's sites are numbered in the structure's order.", "The listed frequencies are harmonic, at Γ and transverse, with each degenerate set given once. Stability away from Γ wasn't calculated.", "The remaining notes are on the crystal's structure and ground state.", "In our tests on oxides of divalent Mn or Ni, the gap in r²SCAN with a U was mostly too narrow, by up to 1.8 eV.", "r²SCAN+U+rVV10 can choose the wrong magnetic order, or give one to a crystal that really has none."], "caution": "Some of these results are doubtful; see the notes after them.", "values": {"static_permittivity": 5.47, "electronic_permittivity": 2.36, "ionic_permittivity": 3.11, "refractive_index": 1.54, "principal_refractive_indices": [1.5, 1.535, 1.574], "birefringence": 0.074, "reflectance_below_the_gap": 0.045, "electronic_polarisability_Å3_per_formula_unit": 16.7, "static_permittivity_tensor": [[4.75, 0, -0.88], [0, 4.85, 0], [-0.88, 0, 6.82]], "electronic_permittivity_tensor": [[2.25, 0, -0.03], [0, 2.36, 0], [-0.03, 0, 2.47]], "born_charges_e": [{"site": "K", "mean": 1.2, "tensor": [[1.23, -0.04, -0.01], [0.03, 1.21, 0.02], [-0.02, -0.01, 1.15]]}, {"site": "Ni", "mean": 1.96, "tensor": [[1.89, -0.18, 0.16], [-0.01, 2.09, -0.11], [0.19, -0.05, 1.91]]}, {"site": "H1", "mean": 0.7, "tensor": [[0.87, -0.31, -0.51], [-0.15, 0.38, 0.1], [-0.68, 0.31, 0.85]]}, {"site": "H2", "mean": 0.73, "tensor": [[0.25, -0.05, 0.07], [-0.12, 0.61, -0.48], [0.24, -0.58, 1.35]]}, {"site": "H3", "mean": 0.69, "tensor": [[0.29, 0.14, -0.04], [0.06, 1.44, -0.22], [-0.04, -0.27, 0.33]]}, {"site": "H4", "mean": 0.62, "tensor": [[0.68, -0.17, 0.4], [-0.05, 0.34, -0.04], [0.41, -0.2, 0.83]]}, {"site": "C", "mean": 2.11, "tensor": [[1.58, -1.09, -0.61], [-1.29, 1.91, -0.42], [-0.56, -0.84, 2.82]]}, {"site": "O1", "mean": -1.31, "tensor": [[-1.09, -0.04, 0.37], [-0.17, -1.14, -0.15], [0.33, -0.35, -1.71]]}, {"site": "O2", "mean": -1.4, "tensor": [[-1.23, -0.69, -0.1], [-0.78, -1.76, -0.39], [-0.21, -0.57, -1.21]]}, {"site": "O3", "mean": -1.18, "tensor": [[-1.11, 0.08, -0.22], [-0.12, -1.4, -0.14], [-0.25, -0.01, -1.03]]}, {"site": "O4", "mean": -1.59, "tensor": [[-1.15, 0.17, 0.05], [0.11, -1.17, 0.49], [0.19, 0.54, -2.44]]}, {"site": "O5", "mean": -1.54, "tensor": [[-1.27, 0.4, 0.52], [0.46, -1.45, -0.2], [0.5, -0.09, -1.9]]}], "infrared_active_frequencies_cm-1": [60, 80, 106, 109, 117, 122, 125, 135, 139, 144, 147, 173, 185, 188, 196, 216, 217, 224, 230, 239, 240, 257, 259, 276, 291, 309, 321, 345, 348, 382, 402, 402, 404, 668, 672, 704, 706, 714, 723, 787, 805, 840, 845, 846, 857, 949, 949, 1000, 1001, 1081, 1085, 1158, 1169, 1417, 1419, 1442, 1454, 1661, 1662, 1685, 1688, 2825, 2879, 3073, 3078, 3127, 3129, 3407, 3410], "permittivity_that_each_adds": [0.0, 0.06, 0.01, 0.58, 0.0, 0.11, 0.02, 0.11, 0.02, 0.21, 0.1, 0.03, 0.09, 0.08, 0.0, 0.1, 0.23, 0.04, 0.02, 0.01, 0.09, 0.14, 0.14, 0.01, 0.02, 0.02, 0.0, 0.17, 0.05, 0.01, 0.0, 0.02, 0.02, 0.01, 0.03, 0.02, 0.0, 0.0, 0.01, 0.0, 0.01, 0.01, 0.03, 0.02, 0.0, 0.01, 0.01, 0.04, 0.01, 0.0, 0.0, 0.02, 0.0, 0.08, 0.01, 0.04, 0.07, 0.01, 0.0, 0.0, 0.0, 0.04, 0.02, 0.03, 0.01, 0.02, 0.0, 0.02, 0.0], "other_optical_frequencies_cm-1": [61, 80, 83, 88, 100, 105, 108, 123, 143, 156, 159, 181, 186, 196, 196, 199, 213, 214, 237, 238, 268, 276, 280, 298, 331, 335, 347, 361, 383, 389, 674, 691, 700, 708, 712, 725, 792, 800, 835, 838, 871, 873, 947, 955, 1001, 1005, 1082, 1083, 1156, 1156, 1402, 1428, 1438, 1528, 1667, 1667, 1687, 1687, 2823, 2835, 3076, 3093, 3119, 3135, 3400, 3422], "highest_polar_longitudinal_frequency_cm-1": 3446}, "structure": {"cell": {"a": 6.586, "b": 6.122, "c": 12.02, "beta": 112.05}, "sites": [["K", "4e", 0.2329, 0.1367, 0.3156], ["Ni", "2a", 0, 0, 0], ["H", "4e", 0.1917, 0.654, 0.3602], ["H", "4e", 0.2032, 0.696, 0.9736], ["H", "4e", 0.3074, 0.1873, 0.5703], ["H", "4e", 0.429, 0.0905, 0.108], ["C", "4e", 0.2563, 0.6442, 0.1723], ["O", "4e", 0.101, 0.7224, 0.4012], ["O", "4e", 0.1212, 0.6948, 0.6493], ["O", "4e", 0.301, 0.1568, 0.0454], ["O", "4e", 0.3179, 0.5499, 0.2751], ["O", "4e", 0.3298, 0.5757, 0.0927]], "relaxed_in": "r²SCAN+U+rVV10 (U = 2.4 eV on Ni)", "starting_structure": "a measured one from the Crystallography Open Database"}, "ground_state": {"method": "r²SCAN+U+rVV10", "program": "dft", "energy_above_hull_meV_per_atom": 0, "magnetic_order": "ferromagnetic", "kind_of_order_is_decided_in_this_method": false}, "notes_on_the_results": {"notes": ["Of the 3.11 that the ions add to the mean permittivity, 0.58 comes from the vibration at 109 cm⁻¹ (kinetic energy 54% K and 37% O). The polar vibrations' mean frequency, weighted by what each adds and taken over inverse squares, is 172 cm⁻¹. That leaves out those under 109 cm⁻¹, which together add only 0.08.", "The lowest optical vibration's kinetic energy is 39% O, 32% K and 25% Ni, and the highest one's 94% H.", "A proton lies in a short hydrogen bond, which harmonic vibrations describe poorly.", "The structure's symmetry forbids piezoelectricity.", "For comparison, the crystal was relaxed again and calculated wholly in PBEsol, with a U of 6.2 eV on Ni, without dispersion forces. Its volume there is 3.6% larger. Its gap on the k-mesh is then 4.09 eV. That gives a mean electronic permittivity of 2.48 and a static one of 5.79, with the lowest vibration at 62 cm⁻¹. That relaxation, and any run in PBEsol with phonons or Berry phases, count in this record's times, but not in its values.", "The remaining notes are on the crystal's structure and ground state.", "The magnetic order is undecided, since the lowest states are too close to rank with confidence."]}, "run_times": {"this_property": ["r²SCAN+U+rVV10 finite-difference Γ-point phonons with their ground state (46 atoms, 24 k-points, spin-polarised): 26 min on 16 vCPUs (Intel Xeon).", "r²SCAN+U+rVV10 single point with Berry-phase polarisation, 70 runs (46 atoms, 32 k-points, spin-polarised): 18 to 69 s each on 16 vCPUs, summing to 42 min.", "HSE06 single point (46 atoms, 9 k-points, spin-polarised): 35 s on 16 vCPUs (Intel Xeon).", "HSE06 DFPT permittivity and Born charges with their ground state (46 atoms, 9 k-points, further k-points of its own for the field's response, spin-polarised): 6.1 min on 32 vCPUs (AMD EPYC).", "PBEsol+U single point, 2 runs (46 atoms, spin-polarised): 13 s (24 k-points) and 23 s (90 k-points) on 16 vCPUs (Intel Xeon).", "PBEsol+U relaxation (46 atoms, 24 k-points, spin-polarised, 8 steps): 31 s on 16 vCPUs (Intel Xeon).", "PBEsol+U single point with band energies, 2 runs (46 atoms, 90 k-points, spin-polarised): 55 s (bands at 20 k-points) and 83 s (bands at 76 k-points) on 16 vCPUs (Intel Xeon).", "PBEsol+U DFPT Γ-point phonons, permittivity and Born charges with their ground state (46 atoms, 24 k-points, further k-points of its own for the field's response, spin-polarised): 5.8 min on 16 vCPUs (Intel Xeon).", "Together these used 24 vCPU-hours."]}}